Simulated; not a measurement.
{"reaction": "Nb(OEt)5 → Nb(OEt)4 + OEt", "what": "Loss of OEt from pentaethoxoniobium as a radical, in the gas", "ligands": {"OEt": "ethoxo"}, "about": "Each species is calculated as one uncharged molecule in vacuum, in its lowest form found, whatever its form in a real solid, liquid or vapour. Molecules are chosen to fill series, and some have never been made.", "series": ["Loss of OEt from M(OEt)5 as a radical, in the gas", "Loss of X from NbX5 as a radical, in the gas", "Loss of OEt from Nb(OEt)Z4 as a radical, in the gas"], "method": {"program": "The DFT code, in Gaussian basis sets, with all electrons and scalar relativity (X2C).", "structures": "Shapes, conformers and spins were searched with the learned potential OrbMol-v2. The lowest few of each spin were then relaxed in PBE0-D3(BJ), which also gave the harmonic vibrations. That used x2c-TZVPPall on C and H, and the energies' basis on other atoms.", "energies": "Single points on those structures, each with a search for lower electronic states, in x2c-TZVPPall (quadruple zeta from K on) with added diffuse functions, and with no counterpoise correction. Open shells are unrestricted, and so is a singlet where that lowers it. Each species has the spin that is lowest in ωB97M-V, which is the main method. ωB97M(2) is a double hybrid. Its second-order term can fail badly for a partly filled d shell, above all in the first row.", "thermal_terms": "An ideal gas at 1 bar, of rigid rotors with PBE0-D3(BJ)'s unscaled harmonic vibrations. The entropy of modes under about 100 cm⁻¹ is damped by Grimme's formula. Only one conformer counts, so entropies and free energies of floppy molecules are rough. All the methods share these terms, and the spin–orbit shift.", "charges_and_bond_orders": "Intrinsic charges and spin populations come from the DFT code's own form of intrinsic atomic orbitals, and bond orders are Wiberg–Mayer indices in similar orbitals.", "spin_orbit_coupling": "Its shift is that of self-consistent two-component PBE0, in a triple-zeta basis with spin–orbit core potentials on heavy atoms. A light degenerate radical has its first-order lowering instead, and a free F, Cl or Br atom has its hydride's shift plus that lowering (an atom's from the DFT code's built-in PBE atom)."}, "check_against_measurements": "This reaction counts as unchecked, as the check had too few cases like it. On 30 measured transition metals' bond enthalpies (nearly all to F, Cl or methyl, and none of them to Zr or Hf), ωB97M-V is off by a mean of 18 kJ/mol (4.8%), and passes the marks that were set beforehand.", "check_of_the_search": "Of 139 random reactions that were searched again, with 2.5 times the effort and other random starts, 0 of 263 species and 2 of 32 saddles came out over 4 kJ/mol lower. The largest fall in a barrier was 41 kJ/mol (13%). The reaction enthalpies moved by a mean of 0.1 kJ/mol (0.04%). That leaves out 1 whose repeat hadn't ended.", "products_less_reactants": {"enthalpy_at_298_K_kJ_per_mol": {"ωB97M-V": 368.9, "PBE0-D3(BJ)": 356.8, "r²SCAN-D4": 371.7, "ωB97M(2)": 389.3}, "agreement": "The 4 values agree on its sign. They span 33 kJ/mol, or 9% of ωB97M-V's.", "its_parts_kJ_per_mol": {"ωB97M-V electronic energy": 384.4, "spin–orbit shift": -0.2, "PBE0-D3(BJ) zero-point energy": -18.5, "heating to 298 K": 3.2}, "PBE0-D3(BJ)_entropy_at_298_K_J_per_mol_K": 216, "ωB97M-V_Gibbs_energy_at_1_bar_kJ_per_mol": {"298 K": 304, "500 K": 260, "700 K": 216}, "D3(BJ)_dispersion's_part_of_PBE0's_value_kJ_per_mol": 17.4}, "the_broken_bond_in_PBE0-D3(BJ)": {"ligand": "OEt", "distances_Å": {"Nb–O": 1.913}, "bond_order": 0.89, "relaxed_force_constant_N_per_m": 302, "ligand's_intrinsic_charge_e": -0.38, "ligand's_Bader_charge_e": -0.58, "electronic_energy_to_part_the_unrelaxed_fragments_kJ_per_mol": 448, "their_relaxation_afterwards_kJ_per_mol": {"the rest": -69, "the ligand": -6}}, "ceilings_on_the_rate": {"method": "A rough ceiling, as no path was searched: the equilibrium constant, times the rate at which the two products would rejoin if every collision of hard spheres 5 Å across did so, and at most kT/h. A barrier to rejoining, a change of spin or the need to line up makes the real rate lower, perhaps by powers of ten. It's the forward rate alone, in the high-pressure limit, so a small molecule at a reactor's pressure can be far slower, and a surface far faster. The rates aren't checked against measurements, and an error of 10 kJ/mol changes one 8-fold at 300 °C. The methods share their entropies, whose error can be tenfold too, and isn't in the spread.", "200 °C": {"log10_of_the_rate_per_s": {"ωB97M-V": -19.6, "PBE0-D3(BJ)": -18.2, "r²SCAN-D4": -19.9, "ωB97M(2)": -21.8}, "spread_across_methods_in_powers_of_ten": 3.6, "in_ωB97M-V": {"set_by": "the products' parting", "ΔH_kJ_per_mol": 368, "log10_of_the_prefactor_of_exp(−ΔH/RT)_per_s": 21.1}}, "300 °C": {"log10_of_the_rate_per_s": {"ωB97M-V": -12.5, "PBE0-D3(BJ)": -11.4, "r²SCAN-D4": -12.7, "ωB97M(2)": -14.3}, "spread_across_methods_in_powers_of_ten": 3.0, "in_ωB97M-V": {"set_by": "the products' parting", "ΔH_kJ_per_mol": 367, "log10_of_the_prefactor_of_exp(−ΔH/RT)_per_s": 21.0}}, "400 °C": {"log10_of_the_rate_per_s": {"ωB97M-V": -7.5, "PBE0-D3(BJ)": -6.6, "r²SCAN-D4": -7.7, "ωB97M(2)": -9.1}, "spread_across_methods_in_powers_of_ten": 2.5, "in_ωB97M-V": {"set_by": "the products' parting", "ΔH_kJ_per_mol": 366, "log10_of_the_prefactor_of_exp(−ΔH/RT)_per_s": 20.9}}}, "species": [{"species": "Nb(OEt)5", "name": "pentaethoxoniobium", "formula": "C10H25NbO5", "spin": "singlet", "starts_relaxed": {"by the learned potential": 56, "by DFT, until clearly higher": 2}, "in_PBE0-D3(BJ)": {"bonds_to_the_centre": [{"ligand": "OEt", "count": 3, "distances_Å": {"Nb–O": 1.913}, "bond_order": 0.89, "relaxed_force_constant_N_per_m": 302, "ligand's_intrinsic_charge_e": -0.38}, {"ligand": "OEt", "count": 2, "distances_Å": {"Nb–O": 1.888}, "bond_order": 0.94, "relaxed_force_constant_N_per_m": 356, "ligand's_intrinsic_charge_e": -0.35}], "angles_degrees": {"O–Nb–O": [85, 86, 89, 90, 93, 97, 119, 122, 171]}, "centre's_charge_e": {"intrinsic": 1.8, "Bader": 2.86}, "dipole_moment_D": 1.21, "highest_filled_level_eV": -7.56, "orbital_gap_eV": 6.63, "zero_point_energy_kJ_per_mol": 923.7, "entropy_at_298_K_J_per_mol_K": 681, "strongest_harmonic_infrared_bands_[cm⁻¹,km/mol]": [[596, 420], [1103, 307], [1138, 629], [1165, 757], [3126, 208]], "atoms_Å": "Nb 0.000 0.000 0.000; C -3.704 -0.780 -0.136; C -2.577 -1.250 -1.029; O -1.363 -1.303 -0.326; H -4.650 -0.770 -0.682; H -3.811 -1.440 0.727; H -3.509 0.230 0.230; H -2.788 -2.256 -1.406; H -2.476 -0.586 -1.895; C 1.273 -3.388 2.100; C 0.250 -2.276 2.166; O 0.613 -1.214 1.343; H 2.256 -3.027 2.408; H 1.351 -3.773 1.081; H 0.986 -4.212 2.757; H 0.151 -1.919 3.199; H -0.734 -2.645 1.847; C -1.316 0.999 3.433; C -0.020 1.344 2.736; O -0.182 1.348 1.343; H -2.100 1.707 3.158; H -1.647 -0.003 3.152; H -1.190 1.027 4.518; H 0.763 0.630 3.016; H 0.318 2.342 3.036; C 3.726 0.108 0.165; C 2.865 -0.723 -0.758; O 1.612 -0.120 -0.974; H 3.869 1.110 -0.241; H 3.258 0.192 1.147; H 4.706 -0.358 0.292; H 3.346 -0.840 -1.734; H 2.715 -1.723 -0.335; C -1.218 3.308 -2.276; C -1.732 2.304 -1.270; O -0.868 1.216 -1.168; H -1.902 4.156 -2.349; H -0.237 3.679 -1.976; H -1.125 2.852 -3.263; H -2.729 1.952 -1.565; H -1.825 2.767 -0.279"}}, {"species": "Nb(OEt)4", "name": "tetraethoxoniobium", "formula": "C8H20NbO4", "spin": "doublet", "⟨S²⟩_in_ωB97M-V": 0.752, "starts_relaxed": {"by the learned potential": 56, "by DFT, until clearly higher": 3}, "in_PBE0-D3(BJ)": {"bonds_to_the_centre": [{"ligand": "OEt", "count": 4, "distances_Å": {"Nb–O": 1.899}, "bond_order": 0.94, "relaxed_force_constant_N_per_m": 340, "ligand's_intrinsic_charge_e": -0.37}], "angles_degrees": {"O–Nb–O": [97, 98, 99, 134, 137]}, "centre's_charge_e": {"intrinsic": 1.49, "Bader": 2.41}, "centre's_intrinsic_spin_population": 0.96, "dipole_moment_D": 0.14, "highest_filled_level_eV": -4.55, "orbital_gap_eV": 3.71, "zero_point_energy_kJ_per_mol": 736.1, "entropy_at_298_K_J_per_mol_K": 618, "strongest_harmonic_infrared_bands_[cm⁻¹,km/mol]": [[574, 192], [1148, 324], [1161, 886], [1173, 180], [3011, 239]], "atoms_Å": "Nb 0.000 0.000 0.000; C 2.059 -2.290 -1.649; C 1.260 -2.795 -0.467; O 0.663 -1.760 0.262; H 1.419 -1.752 -2.353; H 2.520 -3.124 -2.183; H 2.851 -1.615 -1.319; H 1.911 -3.357 0.212; H 0.478 -3.483 -0.811; C 2.287 2.933 -0.742; C 1.629 1.977 -1.713; O 0.462 1.421 -1.174; H 1.599 3.736 -0.473; H 2.580 2.411 0.172; H 3.180 3.378 -1.187; H 2.332 1.181 -1.992; H 1.359 2.502 -2.636; C -3.423 -0.561 0.899; C -2.939 -0.949 -0.482; O -1.678 -0.427 -0.781; H -2.745 -0.938 1.669; H -4.414 -0.979 1.088; H -3.483 0.525 0.995; H -2.901 -2.042 -0.569; H -3.645 -0.589 -1.239; C -1.104 2.188 2.568; C 0.352 1.776 2.549; O 0.616 0.757 1.629; H -1.416 2.557 1.588; H -1.742 1.345 2.838; H -1.265 2.986 3.297; H 0.656 1.428 3.543; H 0.980 2.641 2.302"}}, {"species": "OEt", "name": "ethoxyl radical", "formula": "C2H5O", "smiles": "CC[O]", "spin": "doublet", "⟨S²⟩_in_ωB97M-V": 0.754}], "run_times": ["search over shapes, conformers and spins, with the learned potential OrbMol-v2, 3 runs (8 to 41 atoms): 22 to 831 s each on 4 vCPUs (AMD EPYC).", "PBE0-D3(BJ) relaxations and vibrations, in the DFT code, 2 runs (33 to 41 atoms): 675 to 1,503 s each on 16 vCPUs (AMD EPYC).", "single points in four functionals, with PBE0's charges and bond orders, in the DFT code, 2 runs (33 to 41 atoms): 357 to 363 s each on 16 vCPUs (AMD EPYC).", "PBE0-D3(BJ) relaxations and vibrations, in the DFT code (8 atoms): 45 s on 4 vCPUs (AMD EPYC).", "single points in four functionals, with PBE0's charges and bond orders, in the DFT code (8 atoms): 31 s on 4 vCPUs (AMD EPYC).", "PBE0 single points without and with spin–orbit coupling, in the DFT code, 2 runs (33 to 41 atoms): 29 to 249 s each on 16 vCPUs (AMD EPYC).", "PBE0 single points without and with spin–orbit coupling, in the DFT code (8 atoms): 19 s on 4 vCPUs (AMD EPYC).", "PBE0-D3(BJ) single points of the two unrelaxed fragments, in the DFT code (33 atoms): 26 s on 16 vCPUs (AMD EPYC)."]}